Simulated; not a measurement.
{"formula": "CaSO4", "space_group": "I4_1/amd", "property": "spin–orbit splittings at the band edges", "method": {"name": "r²SCAN with spin–orbit coupling", "program": "dft", "known_error": "In our tests on 11 semiconductors with no atom heavier than tellurium, r²SCAN's split-off energies were typically 5% under the measured ones (in Carrier and Wei, arXiv:cond-mat/0403409), while its gaps are usually too narrow, and its spin splittings have had only one test against measurement (Sakano et al., arXiv:1205.3005)."}, "notes": ["The bands, and so the gap, were made self-consistent with spin–orbit coupling, with no atom moved.", "The crystal has an inversion, which with time reversal keeps every level twofold, so no band's spins are split.", "The remaining notes are on the crystal's structure and ground state.", "The gap in r²SCAN is typically 20 to 30% too narrow, by our tests."], "structure": {"origin_choice": 2, "cell": {"a": 6.999, "c": 6.06}, "sites": [["Ca", "4a", 0, 0.75, 0.125], ["S", "4b", 0, 0.25, 0.375], ["O", "16h", 0, 0.0812, 0.2279]], "relaxed_in": "r²SCAN", "starting_structure": "a calculated one from the Alexandria database"}, "values": {"r²SCAN_gap_without_the_coupling_eV": 6.79, "r²SCAN_gap_with_the_coupling_eV": 6.79, "valence_top_at": "Γ", "conduction_bottom_at": "Γ", "valence_spin_splitting_meV": 0, "valence_spin_splitting_coefficient_α_eV_Å": 0, "conduction_spin_splitting_meV": 0, "conduction_spin_splitting_coefficient_α_eV_Å": 0}, "ground_state": {"method": "r²SCAN", "program": "dft", "energy_above_hull_meV_per_atom": 16, "magnetic_order": "none"}, "notes_on_the_results": {"notes": ["Without the coupling, neither edge is a threefold level that lies clear of the other bands, so no split-off energy is given.", "The remaining notes are on the crystal's structure and ground state.", "The crystal lies 16 meV per atom above another structure of this formula, a measured one (COD 9017811) in space group Cmcm."]}, "run_times": {"this_property": ["r²SCAN+SOC single point with band energies (12 atoms, 4×4×4 k-mesh, with a search for the band edges over many further k-points): 6 s on 16 vCPUs (AMD EPYC)."]}}